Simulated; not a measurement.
{"formula": "La4Cu6MnS10", "space_group": "P-1", "property": "the gap and the moments in a hybrid functional", "method": {"name": "a hybrid functional, starting from the crystal as relaxed in r²SCAN", "program": "dft", "settings": {"hybrid": "r2SCAN0"}, "run_in": "r²SCAN0", "as_run": ["The DFT code calculated the crystal as relaxed in r²SCAN, with no atom moved and in its magnetic order, in r²SCAN0, which has 25% exact exchange at every range, with the rest of exchange and correlation from r²SCAN."], "in_general": "Bands and any moments are made self-consistent in the hybrid from the ground state's magnetic order, with atoms held and without spin–orbit coupling. The less a crystal screens, the more exact exchange it needs. In our tests against 125 nonmagnetic solids' measured gaps, HSE06 was mostly nearer where PBE0 gave under 5 eV, which averaged 0.5 too wide. PBE0 was nearer above. Beyond 6.5 eV both fell short. The DFT code gives the levels and the moments, and our own scripts find the band edges among them."}, "notes": ["The DFT code calculated the crystal as relaxed in r²SCAN, with no atom moved and in its magnetic order, in r²SCAN0, which has 25% exact exchange at every range, with the rest of exchange and correlation from r²SCAN."], "values": {"band_gap_by_r²SCAN0_in_eV": 3.41}, "structure": {"cell": {"a": 6.604, "b": 7.301, "c": 8.822, "alpha": 83.56, "beta": 74.3, "gamma": 89.86}, "sites": [["La", "2i", 0.2234, 0.426, 0.6722], ["La", "2i", 0.4421, 0.0899, 0.2523], ["Cu", "2i", 0.057, 0.8391, 0.5492], ["Cu", "2i", 0.1671, 0.4041, 0.0734], ["Cu", "2i", 0.2764, 0.7039, 0.1543], ["Mn", "1a", 0, 0, 0], ["S", "2i", 0.0293, 0.9142, 0.283], ["S", "2i", 0.1802, 0.4069, 0.3315], ["S", "2i", 0.1804, 0.6924, 0.9187], ["S", "2i", 0.372, 0.2056, 0.9258], ["S", "2i", 0.41, 0.7707, 0.4997]], "relaxed_in": "r²SCAN", "starting_structure": "a measured one from the Crystallography Open Database"}, "notes_on_the_results": {"notes": ["Band gap (r²SCAN0): 3.41 eV, direct. That is in the zone of the magnetic cell, which is twice as large as the crystal's primitive cell and folds its bands. r²SCAN's own gap is 1.73 eV, and direct.", "Moments in r²SCAN0: Mn 4.49 (4.34 before) μB, with a net moment of 0.00 μB per formula unit."]}, "run_times": {"this_calculation": ["r²SCAN0 single point with band energies (42 atoms, 8 k-points, bands at 5 k-points, spin-polarised): 1.8 min on 32 vCPUs (AMD EPYC)."]}}